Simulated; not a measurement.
{"formula": "FeNp2N3", "space_group": "Immm", "property": "plasma frequency and Fermi velocity", "method": {"name": "r²SCAN", "program": "The DFT code and BoltzTraP2 26.3.1", "known_error": "In our tests on 28 metals, its plasma frequencies missed the measured ones by 13% in the median and were mostly too high, most of all in the magnets Fe and FeSn, at 1.7 and 2.6 times the measured."}, "notes": ["BoltzTraP2 interpolated the bands from 484 irreducible k-points. The sums over the Fermi surface are at 300 K, without spin–orbit coupling. The plasma frequency is Drude's, unscreened. All electrons are taken to have one mean free path λ, which isn't calculated. Correlations that make electrons heavier are left out.", "In reality an actinide's 5f bands are much changed by spin–orbit coupling and by correlation, which are left out, so these figures are only a rough guide wherever those bands reach the Fermi level.", "These are the figures of the magnetic order that is given, and can change much with that order.", "The remaining notes are on the crystal's structure and ground state.", "A partly filled 5f shell has several states in r²SCAN, and a calculation can end in one that is up to 0.1 eV per atom above the lowest, with another gap and another ranking of the magnetic orders. In our tests, r²SCAN's volumes for metals with moments on uranium, plutonium or americium ran from 6% too small to 15% too large.", "The ground state's moments on neptunium are the spins alone, without the orbital moments that spin–orbit coupling brings. The real moments on neptunium, and their order, may be quite different, and in many such metals they vanish.", "DFT can miss strong correlation in the 5f bands of neptunium, so the real states at the Fermi level may be quite different.", "r²SCAN can give a metal moments that are too large, or that the real one lacks, and can choose the wrong order.", "r²SCAN puts the magnetic metals Cr, Fe and Co too low in energy beside many of their compounds, so this crystal's energy above the hull may be too high."], "values": {"plasma_frequency_eV": 2.89, "rms_fermi_velocity_1e5_m_per_s": 2.69, "resistivity_times_mean_free_path_1e-16_ohm_m2": 19.5, "lowest_plasma_frequency_eV": 2.22, "highest_plasma_frequency_eV": 3.84, "resistivity_times_mean_free_path_along_best_axis_1e-16_ohm_m2": 14.5, "resistivity_times_mean_free_path_along_worst_axis_1e-16_ohm_m2": 28.9, "spin_polarisation_of_current_percent": -25}, "structure": {"cell": {"a": 3.406, "b": 3.74, "c": 12.194}, "sites": [["Fe", "2a", 0, 0, 0], ["Np", "4i", 0, 0, 0.3553], ["N", "2d", 0.5, 0, 0.5], ["N", "4i", 0, 0, 0.1653]], "relaxed_in": "r²SCAN", "starting_structure": "a guess, made by putting other elements into another crystal's structure, and relaxing or resizing it with learned potentials"}, "ground_state": {"method": "r²SCAN", "program": "dft", "energy_above_hull_meV_per_atom": 32, "magnetic_order": "ferrimagnetic"}, "notes_on_the_results": {"notes": ["The plasma frequency is 3.84 eV along b, 2.30 along a and 2.22 along c, with a root mean square of 2.89.", "The resistivity times λ is 14.5 × 10⁻¹⁶ Ω m² along b, 20.0 along c and 28.9 along a, with a harmonic mean of 19.5.", "The mean plasma frequency is 1.76 eV for the majority spin and 2.29 eV for the minority spin, which add in squares. In these sums the two spins have 0.48 and 0.09 states per eV and atom, with root-mean-square velocities of 1.78 and 5.50 × 10⁵ m/s. With one relaxation time, the current's spin polarisation is 25%, in favour of the minority spin."]}, "run_times": {"this_property": ["r²SCAN single point with band energies, 3 runs (6 atoms, 1,125 k-points, spin-polarised): from 23 s (bands at 484 k-points) to 26 s (bands at 166 k-points) on 16 vCPUs (AMD EPYC), summing to 72 s.", "BoltzTraP2, band interpolation and Boltzmann transport, 2 runs (6 atoms, 9 bands): 5 s (166 irreducible k-points) and 8 s (484 irreducible k-points) on 4 vCPUs (AMD EPYC).", "Together these used 20 vCPU-minutes."]}}